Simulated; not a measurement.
{"formula": "CuPF6", "space_group": "Fm-3m", "property": "dielectric response", "method": {"name": "r²SCAN perturbation theory, at 0 K", "program": "dft"}, "notes": ["In our tests on crystals that have gaps under 1.5 eV and no Pb or Bi, the electronic permittivity was up to 40% off.", "Our six compounds of Cu had electronic permittivities 15 to 38% too high.", "The indices and the reflectance, at normal incidence, hold well below the gap and above the vibrations, and the polarisability is by Clausius and Mossotti's relation.", "Tensors have x along a and y in the plane of a and b, and a Born tensor is that of the atom at its site's listed position, with a row for each direction of the field.", "The listed frequencies are harmonic, at Γ and transverse, with each degenerate set given once, and a negative one is imaginary. Stability away from Γ wasn't calculated.", "The remaining notes are on the crystal's structure and ground state.", "r²SCAN puts Cu's and Ag's filled d levels too high, so such a compound's gap is typically 1 to 2 eV too narrow, and can close."], "caution": "Some of these results are doubtful; see the notes after them.", "structure": {"cell": {"a": 7.663}, "sites": [["Cu", "4a", 0, 0, 0], ["P", "4b", 0.5, 0.5, 0.5], ["F", "24e", 0.2886, 0, 0]], "relaxed_in": "r²SCAN", "starting_structure": "a calculated one from the Alexandria database"}, "values": {"static_permittivity": null, "electronic_permittivity": 2.05, "ionic_permittivity": null, "refractive_index": 1.43, "principal_refractive_indices": [1.433, 1.433, 1.433], "birefringence": 0.0, "reflectance_below_the_gap": 0.032, "electronic_polarisability_Å3_per_formula_unit": 6.98, "static_permittivity_tensor": null, "electronic_permittivity_tensor": [[2.05, 0, 0], [0, 2.05, 0], [0, 0, 2.05]], "born_charges_e": [{"site": "Cu", "mean": 1.35}, {"site": "P", "mean": 4.15}, {"site": "F", "mean": -0.92, "tensor": [[-1.55, 0, 0], [0, -0.6, 0], [0, 0, -0.6]]}], "infrared_active_frequencies_cm-1": [111, 535, 776], "permittivity_that_each_adds": null, "other_optical_frequencies_cm-1": [-61, 286, 443, 506, 707], "highest_polar_longitudinal_frequency_cm-1": 882}, "ground_state": {"method": "r²SCAN", "program": "dft", "energy_above_hull_meV_per_atom": 106, "magnetic_order": "none"}, "notes_on_the_results": {"notes": ["The least direct gap is only 1.38 eV in r²SCAN, whose gaps are usually too narrow, so the electronic permittivity and the figures that grow with it may be too large. In our tests r²SCAN's ε∞ was 7% above measurement in GaAs, but 29% in Cu₂O, whose band edge has d states.", "The static permittivity is too unsure to count as a result. A vibration at Γ is imaginary, at 61i cm⁻¹, so in r²SCAN the crystal would distort, unless zero-point motion or heat holds it. The ions' response holds only at a minimum. Moving the atoms along the vibration at 61i cm⁻¹ would lower the space group to I4/m, R-3 or C2/m, or further, depending on how its components are combined. As calculated, the static permittivity would be 5.17.", "The lowest optical vibration's kinetic energy is 100% F, and the highest one's 60% P and 40% F.", "The structure's symmetry forbids piezoelectricity."], "on_the_method": {"known_error": "In our tests against measurements, in r²SCAN, electronic permittivities under 5, in transition metals' compounds, were typically 10% off (4 crystals)."}}, "run_times": {"this_property": ["r²SCAN DFPT Γ-point phonons, permittivity and Born charges with their ground state (8 atoms, 6×6×6 k-mesh, further k-points of its own for the field's response): 24 s on 16 vCPUs (Intel Xeon)."]}}